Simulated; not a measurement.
{"formula": "Sr2Pt3O8", "space_group": "C2/m", "property": "Seebeck coefficient against doping and temperature", "of": {"carriers": "electrons"}, "method": {"name": "Boltzmann equation at a constant relaxation time, on r²SCAN's bands with spin–orbit coupling", "program": "The DFT code and BoltzTraP2 26.3.1", "known_error": "In our only tests with gaps over 1 eV in r²SCAN, on three oxides and TiCoSb, whose gaps reach 2.2 eV, it fell short of all 14 measured coefficients, typically by a third."}, "notes": ["BoltzTraP2 interpolated the bands from 188 k-points that symmetry leaves distinct, and misses further points near the edges by about 1 meV.", "Each mass is that of one parabolic band with as many electrons and the same conductivity or Seebeck coefficient.", "The values without an axis are for grains of all orientations side by side. In so low a symmetry the axes are the conductivity's principal ones, which are found anew at each doping and temperature.", "While one sign of carrier conducts, the coefficient depends on how the relaxation time changes with energy, and not on its length. The second set of values has scattering in proportion to the density of states, which in doped crystals missed measurements by more, nearly always falling short, and sometimes had the wrong sign.", "The highest power factor is sought among the dopings of 10¹⁷ to 10²¹ per cm³ that give the coefficient the carriers' own sign, and leave the Fermi level within 0.5 eV of the gap.", "Doping only moves the Fermi level in the static crystal's bands, which is crude at 10²¹ per cm³. Phonon drag and polarons are left out, and whether the crystal can be so doped or so heated isn't calculated.", "The remaining notes are on the crystal's structure and ground state.", "In our tests on compounds of Rh, Ir, Pd, Pt or Au with oxygen or a halogen, the gap in r²SCAN was typically 30 to 50% narrower than HSE06's, which may itself be too wide."], "caution": "Some of these results are doubtful; see the notes after them.", "values": {"net_doping_per_cm3": [1e+18, 1e+19, 1e+20, 1e+21], "seebeck_coefficient_microvolt_per_K": {"300 K": [-668, -469, -274, -96], "600 K": [-736, -538, -340, -145], "900 K": [-757, -570, -372, -174]}, "seebeck_coefficient_with_scattering_by_density_of_states_microvolt_per_K": {"300 K": [-616, -418, -225, -64], "600 K": [-696, -498, -301, -111], "900 K": [-725, -538, -340, -144]}, "seebeck_coefficient_by_axis_microvolt_per_K": {"best conducting": {"300 K": [-663, -465, -269, -88], "600 K": [-726, -527, -329, -132], "900 K": [-751, -559, -360, -161]}, "second": {"300 K": [-666, -468, -272, -106], "600 K": [-749, -551, -353, -164], "900 K": [-769, -587, -389, -192]}, "third": {"300 K": [-692, -494, -297, -109], "600 K": [-751, -552, -354, -154], "900 K": [-755, -577, -379, -178]}}, "conductivity_over_relaxation_time_1e18_per_ohm_m_s": {"300 K": [0.012, 0.12, 1.1, 9.5], "600 K": [0.0087, 0.087, 0.85, 7.4], "900 K": [0.0066, 0.065, 0.65, 5.7]}, "conductivity_over_relaxation_time_by_axis_1e18_per_ohm_m_s": {"best conducting": {"300 K": [0.021, 0.21, 2.0, 16], "600 K": [0.015, 0.15, 1.4, 12], "900 K": [0.011, 0.1, 1.0, 8.8]}, "second": {"300 K": [0.0092, 0.092, 0.9, 7.6], "600 K": [0.0072, 0.072, 0.71, 6.5], "900 K": [0.0059, 0.058, 0.58, 5.4]}, "third": {"300 K": [0.0048, 0.048, 0.48, 4.6], "600 K": [0.0042, 0.042, 0.42, 3.8], "900 K": [0.0034, 0.033, 0.33, 3.0]}}, "undoped_seebeck_coefficient_microvolt_per_K": {"900 K": -209}, "undoped_seebeck_coefficient_with_scattering_by_density_of_states_microvolt_per_K": {"900 K": -216}, "undoped_seebeck_coefficient_by_axis_microvolt_per_K": {"best conducting": {"900 K": -513}, "second": {"900 K": 50}, "third": {"900 K": -55}}, "undoped_conductivity_over_relaxation_time_1e18_per_ohm_m_s": {"900 K": 0.001}, "undoped_conductivity_over_relaxation_time_by_axis_1e18_per_ohm_m_s": {"best conducting": {"900 K": 0.0013}, "second": {"900 K": 0.0011}, "third": {"900 K": 0.00065}}, "undoped_carriers_of_each_sign_per_cm3": {"900 K": 9.5e+16}, "fermi_level_above_the_conduction_band_bottom_eV": {"300 K": [-0.14, -0.08, -0.02, 0.07], "600 K": [-0.34, -0.22, -0.1, 0.04], "900 K": [-0.56, -0.38, -0.2, 0.0]}, "conductivity_mass_in_electron_masses": {"300 K": [2.4, 2.4, 2.5, 3.0], "600 K": [3.2, 3.2, 3.3, 3.8], "900 K": [4.3, 4.3, 4.4, 4.9]}, "seebeck_mass_in_electron_masses": {"300 K": [3.9, 3.9, 3.8, 3.4], "600 K": [3.3, 3.3, 3.2, 2.9], "900 K": [2.8, 2.8, 2.8, 2.5]}, "highest_power_factor_over_relaxation_time_1e10_W_per_m_K2_s": {"300 K": 11, "600 K": 17, "900 K": 17}, "doping_at_that_power_factor_per_cm3": {"300 K": 4e+20, "600 K": 6e+20, "900 K": 8e+20}, "seebeck_coefficient_at_that_power_factor_microvolt_per_K": {"300 K": -166, "600 K": -187, "900 K": -194}, "gap_of_these_bands_eV": 1.49}, "structure": {"cell": {"a": 11.575, "b": 6.306, "c": 5.37, "beta": 110.24}, "sites": [["Sr", "4i", 0.2802, 0, 0.8361], ["Pt", "2a", 0, 0, 0], ["Pt", "4h", 0, 0.2529, 0.5], ["O", "4i", 0.091, 0, 0.4016], ["O", "4i", 0.4031, 0, 0.5545], ["O", "8j", 0.1007, 0.2217, 0.8909]], "relaxed_in": "r²SCAN", "starting_structure": "a calculated one from the Alexandria database"}, "ground_state": {"method": "r²SCAN", "program": "dft", "energy_above_hull_meV_per_atom": 0, "magnetic_order": "none"}, "notes_on_the_results": {"notes": ["The undoped crystal's own electrons and holes change the coefficient by 10 μV/K or more up to 10¹⁸ per cm³ at 900 K, and the second set's often at heavier doping and lower temperature too. Those values hang on the gap, and on giving electrons and holes the same relaxation time. r²SCAN usually makes a gap too narrow. HSE06 gives these bands a gap of 2.90 eV.", "The bands have a gap of 1.49 eV, against a gap of 1.45 eV without spin–orbit coupling.", "Within 0.3 eV of their bottom, the conduction bands have minima at a point near k = (0, 0.39, 0.5) (2 valleys). Here k is in the reciprocal axes of the conventional cell. Valleys with a barrier of under 15 meV between them count as one.", "The undoped values hang on the gap, and the coefficient above all on the assumption that electrons and holes have the same relaxation time. At 900 K they hold only for a perfect crystal, since a real one's defects can outnumber so few carriers. At 300 and 600 K the gap is too wide for the sums to give them."]}, "run_times": {"this_property": ["r²SCAN+SOC single point with band energies, 2 runs (13 atoms, 60 k-points): 32 s (bands at 67 k-points) and 54 s (bands at 161 k-points) on 16 vCPUs (Intel Xeon).", "BoltzTraP2, band interpolation and Boltzmann transport (13 atoms, 10 bands, 188 irreducible k-points): 4 s on 4 vCPUs (AMD EPYC).", "BoltzTraP2, band interpolation and search for valleys (13 atoms, 10 bands, 188 irreducible k-points): 3 s on 4 vCPUs (AMD EPYC).", "Together these used 23 vCPU-minutes."]}}